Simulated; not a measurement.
{"formula": "Ba2Au7Bi", "space_group": "P-4m2", "property": "Mössbauer parameters", "of": {"nucleus": "197Au"}, "method": {"name": "r²SCAN", "program": "dft", "known_error": "Those of linear gold(I) were 11 to 38% too small, and those of square-planar gold(III) up to 1.9 mm/s off, most of all where the measured one is near zero."}, "notes": ["Spin–orbit coupling is left out, which can move the gradients at and beside Au and Bi. In our tests it moved some heavy elements' by next to nothing, and Bi's in Bi₂Se₃ by over half.", "The line was fitted to shifts from −1.47 to +2.45 mm/s, so one outside that range may be further off."], "caution": "Some of these results are doubtful; see the notes after them.", "values": {"sites": {"Au1": {"isomer_shift_mm_per_s": null, "quadrupole_splitting_mm_per_s": 1.16, "Vzz_1e21_V_per_m2": 10.9, "asymmetry": 0, "Vzz_axis": "along c"}, "Au2": {"isomer_shift_mm_per_s": null, "quadrupole_splitting_mm_per_s": 1.14, "Vzz_1e21_V_per_m2": 10.8, "asymmetry": 0, "Vzz_axis": "along c"}, "Au3": {"isomer_shift_mm_per_s": null, "quadrupole_splitting_mm_per_s": 0.76, "Vzz_1e21_V_per_m2": 7.15, "asymmetry": 0, "Vzz_axis": "along c"}, "Au4": {"isomer_shift_mm_per_s": null, "quadrupole_splitting_mm_per_s": -2.92, "Vzz_1e21_V_per_m2": -26.5, "asymmetry": 0.5, "Vzz_axis": "along c (towards a neighbouring Au)"}, "Au5": {"isomer_shift_mm_per_s": null, "quadrupole_splitting_mm_per_s": -2.66, "Vzz_1e21_V_per_m2": -25.1, "asymmetry": 0.07, "Vzz_axis": "along c (towards a neighbouring Au)"}}}, "structure": {"cell": {"a": 4.533, "c": 12.292}, "sites": [["Ba", "2g", 0, 0.5, 0.234], ["Au", "1a", 0, 0, 0], ["Au", "1b", 0.5, 0.5, 0], ["Au", "1c", 0.5, 0.5, 0.5], ["Au", "2g", 0, 0.5, 0.6496], ["Au", "2g", 0, 0.5, 0.8664], ["Bi", "1d", 0, 0, 0.5]], "relaxed_in": "r²SCAN", "starting_structure": "a calculated one from the Alexandria database"}, "ground_state": {"method": "r²SCAN", "program": "dft", "energy_above_hull_meV_per_atom": 61, "magnetic_order": "none"}, "notes_on_the_results": {"notes": ["The parameters are for atoms at rest. Velocities are for the γ ray of 77.3 keV. The splitting has the sign of eQVzz, for the ground level's tabulated quadrupole moment Q of +547 mb (Stone, IAEA, INDC(NDS)-0833, 2021). A site's number counts its element's sites in the structure's order.", "At Au1 the isomer shift comes out as +2.60 mm/s.", "At Au2 the isomer shift comes out as +2.31 mm/s.", "At Au2, a coarser mesh of k-points changes the quadrupole splitting by 0.06 mm/s.", "At Au3 the isomer shift comes out as +1.84 mm/s.", "At Au4 the isomer shift comes out as +3.25 mm/s.", "At Au5 the isomer shift comes out as +3.55 mm/s.", "By Löwdin's projections in the DFT code, Au1's d orbitals hold 9.78 electrons, and dxy + dx²−y² − (dxz + dyz)/2 − dz² is +0.01, with z along the axis of Vzz; Au4's d orbitals hold 9.72 electrons, and dxy + dx²−y² − (dxz + dyz)/2 − dz² is +0.01, with z along the axis of Vzz; Au5's d orbitals hold 9.73 electrons, and dxy + dx²−y² − (dxz + dyz)/2 − dz² is +0.01, with z along the axis of Vzz. These counts move charge from anions to cations, so they compare only between sites with like neighbours, and to about 0.03 electron. A positive imbalance makes Vzz more positive, but uneven p orbitals, which aren't counted, often outweigh it.", "The isomer shift is against a source in Pt, from the density at the nucleus by a straight line that is fitted to the measured shifts of 12 sites. It misses those by nearly a fifth of their range, so the shift isn't given as a value."]}, "run_times": {"this_property": ["r²SCAN single point with electric field gradients (10 atoms, 1,568 k-points): 81 s on 4 vCPUs (Intel Xeon).", "r²SCAN single point with electric field gradients on a coarser k-mesh as a check (10 atoms, 726 k-points): 1.8 min on 4 vCPUs (Intel Xeon).", "r²SCAN single point (10 atoms, 384 k-points): 55 s on 4 vCPUs (AMD EPYC).", "Together these used 16 vCPU-minutes."]}}